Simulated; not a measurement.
{"material": "amorphous SiO₂/largely crystalline HfO₂ with an oxide layer of 75% Ba and 25% Ag", "family": "dipole layers between amorphous silica and largely crystalline hafnia", "design": {"dopant": "Ba", "codopant": "Ag", "share": 25}, "added_cations_1e14_per_cm2": {"Ag": 1.81, "Ba": 5.44}, "method": "Learned potentials made this structure. NEP89 quenched the two films, and PET-MAD relaxed them, and then, with every mass set to 25 u, melted the middle of the stack at 5000 K, held it at 3200 K for 4.5 ps, cooled it to 1400 K in 9 ps and then to 100 K, and relaxed it. r²SCAN at 500 eV (PAW, Γ point, dipole correction) then relaxed it for up to 12 steps, towards 0.12 eV/Å. Atoms tagged 0 stayed where the potentials put them, and those tagged 2 moved as one body. The undoped stacks' and crystalline oxides' values were calculated beforehand in the DFT code, with the same PAW files. A threshold shift is the vacuum step of a blank, which is the same stack with a layer of HfO₂, less this stack's.", "check_against_measurements": "This method missed its check: for six elements, differences between mean shifts were 0.32 V off, where 0.25 was allowed and predicting no change gives 0.44. That supports a large change's direction, and not its size. The other quantities are unchecked. No measured shift was compared for Ag. No measured shift was compared for Ba.", "limits": "There is no silicon channel, gate metal or fixed charge, and the layer was put at the interface by hand. The potentials have no explicit long-range electrostatics. PET-MAD's energies favour large dipoles more than r²SCAN's do, so it probably exaggerates differences between layers. The slab's free faces can set its gap. The melt's height is fixed by an assumed volume for each oxide, which the added thickness mostly repeats.", "note": "This is one small glass. Its step scatters from glass to glass by 0.6 to 1.2 V, depending on the layer, so only the mean of many is a prediction. A state's shares are as the DFT code divides it among the atoms, and another division would give other shares.", "zero_of_the_shifts": "The blank only adds HfO₂ to HfO₂, which should shift nothing, yet its vacuum step lies 0.26 ± 0.05 V from that of the stack with no layer, for an unknown cause. So the zero of these shifts is unsure by about that much, and those from the blank were mostly more negative than the measured ones.", "threshold_shift_of_all_cells_V": {"mean": -1.365, "standard_error": 0.095, "cells": 126, "mean_from_the_stack_with_no_layer": -1.102}, "r2SCAN": {"vacuum_step_hafnia_less_silica_eV": 0.45, "slab_gap_eV": 2.639, "highest_filled_state_shares": {"O": 0.95, "Si": 0.0, "Hf": 0.04, "Ba": 0.0, "Ag": 0.0}, "lowest_empty_state_shares": {"O": 0.41, "Si": 0.06, "Hf": 0.01, "Ba": 0.04, "Ag": 0.48}, "threshold_shift_V": -1.912, "largest_force_left_eV_per_angstrom": 0.11, "dopants": {"Ag": {"effective_coordination_number": 3.88, "oxygen_bond_angstrom": 2.369, "share_of_its_oxygens_on_Si": 1.0, "share_of_its_oxygens_on_Hf": 0.0}, "Ba": {"effective_coordination_number": 4.91, "oxygen_bond_angstrom": 2.642, "share_of_its_oxygens_on_Si": 0.43, "share_of_its_oxygens_on_Hf": 0.67}}, "Si_O_Si_bridges": 43, "oxygens_on_one_Si": 10, "O_O_bonds": 0}, "structure_from_the_learned_potentials": {"cell_angstrom": [10.5, 10.5, 30.0], "elements": "O Si O O O O O O O O O O O Si Si Si O O Si Si O O O O Si Si O Si Si O Si O Si O O O O Si O Si Si O O O Si O O O O O Si O O O O O O O Si O Si O Si O O Si Si Si Si O O O Hf O O Hf Hf O O O O O O O O O O O O Hf O O O Hf O Hf O O O O O O Hf O Hf O O Hf Hf Hf O O Hf O O O Hf Hf O O O O Hf O Hf Hf O Hf O Hf O Hf O O Hf Hf O O O Hf O O O Hf Ba O O Ba Ba O Ba O Ba Ba Ag O Ag O O", "tags": "011001110001000011001101111100011001001110000010100101100001111000110011111211222221112122211112112122211122112122221122112121221122211222111212111111111111111", "positions_angstrom": [[9.02, 7.674, 6.38], [0.41, 0.198, 11.707], [1.113, 0.734, 12.998], [6.569, 7.898, 8.99], [5.704, 0.952, 8.031], [1.323, 10.213, 16.297], [9.947, 1.312, 10.918], [2.458, 1.886, 9.829], [7.184, 9.766, 6.442], [5.627, 4.313, 5.814], [6.888, 3.154, 7.698], [8.507, 2.839, 12.515], [9.786, 10.264, 6.339], [10.114, 6.482, 6.718], [3.222, 9.884, 6.66], [6.782, 3.162, 6.07], [1.763, 6.284, 14.014], [4.169, 6.6, 12.79], [4.653, 4.762, 7.079], [9.652, 3.538, 6.354], [7.901, 8.269, 13.387], [1.946, 6.848, 11.344], [3.261, 10.345, 8.212], [5.629, 2.772, 10.07], [8.211, 9.522, 12.42], [2.418, 6.031, 10.022], [1.565, 10.09, 10.579], [2.553, 7.135, 12.924], [9.175, 4.836, 8.976], [6.327, 1.685, 5.58], [5.993, 0.391, 6.507], [7.472, 9.599, 10.948], [2.563, 9.988, 17.303], [0.166, 2.249, 6.213], [3.303, 5.57, 6.655], [3.961, 5.639, 10.321], [5.41, 5.811, 8.045], [2.508, 6.942, 7.072], [5.605, 1.1, 18.841], [5.096, 2.965, 11.577], [7.899, 8.559, 9.735], [2.224, 7.022, 8.664], [3.272, 8.268, 6.579], [9.987, 6.098, 8.31], [8.67, 9.215, 6.87], [1.891, 0.118, 6.038], [8.866, 7.488, 10.404], [4.352, 3.371, 7.916], [3.473, 3.058, 11.742], [10.084, 5.055, 5.907], [0.534, 0.724, 6.742], [9.469, 4.104, 10.418], [1.067, 7.062, 6.36], [4.187, 2.366, 16.694], [2.552, 0.784, 18.339], [8.748, 9.251, 8.492], [8.274, 3.358, 5.498], [9.363, 3.619, 7.937], [5.638, 2.512, 8.504], [5.534, 4.398, 12.201], [7.283, 1.936, 13.243], [6.154, 6.445, 10.891], [9.772, 2.852, 11.432], [4.597, 10.316, 5.94], [0.81, 0.624, 8.371], [6.348, 6.304, 9.245], [2.123, 3.152, 10.799], [4.905, 5.78, 11.632], [2.168, 0.381, 9.261], [7.698, 5.417, 9.24], [6.724, 2.535, 14.612], [1.847, 4.506, 9.879], [0.487, 7.54, 18.784], [0.152, 5.93, 19.901], [8.542, 0.557, 18.58], [2.077, 0.719, 24.069], [2.009, 10.258, 20.387], [8.999, 3.456, 18.913], [3.826, 7.118, 24.501], [3.826, 9.925, 24.442], [7.324, 9.926, 24.449], [7.327, 1.868, 24.5], [3.826, 4.675, 24.447], [7.35, 0.826, 20.735], [7.227, 3.562, 20.85], [3.869, 6.057, 20.759], [9.066, 4.722, 22.493], [3.902, 9.593, 16.513], [9.075, 7.443, 22.685], [9.075, 0.721, 24.072], [5.574, 9.97, 22.488], [0.446, 7.051, 16.925], [2.346, 6.349, 18.782], [5.574, 10.3, 20.436], [0.522, 8.742, 20.781], [2.076, 5.97, 24.074], [7.26, 7.934, 16.985], [3.877, 3.554, 20.708], [9.065, 9.97, 22.487], [9.144, 8.411, 18.977], [7.324, 4.677, 24.455], [5.575, 4.721, 22.492], [5.577, 0.72, 24.073], [5.441, 6.389, 18.79], [5.619, 4.935, 20.292], [3.76, 8.848, 20.873], [3.826, 1.866, 24.499], [0.327, 3.306, 22.973], [5.814, 3.357, 16.354], [2.083, 4.8, 20.275], [2.074, 4.717, 22.491], [7.366, 2.396, 17.127], [3.828, 8.555, 22.97], [2.077, 2.191, 22.682], [5.576, 7.442, 22.688], [2.073, 9.966, 22.486], [3.894, 7.508, 19.384], [9.152, 4.68, 20.401], [0.324, 9.925, 24.439], [0.327, 7.118, 24.499], [5.592, 3.662, 18.667], [0.297, 0.709, 20.133], [0.327, 8.554, 22.969], [3.746, 0.899, 20.55], [7.326, 3.311, 22.976], [9.047, 10.063, 20.283], [7.328, 7.119, 24.502], [3.827, 3.306, 22.973], [0.431, 3.645, 20.914], [7.375, 2.229, 19.159], [0.328, 1.866, 24.498], [9.075, 5.972, 24.076], [5.578, 2.193, 22.687], [5.483, 8.924, 18.928], [7.162, 7.658, 18.928], [5.577, 5.971, 24.077], [9.076, 2.194, 22.685], [0.325, 4.676, 24.444], [7.269, 8.788, 20.78], [3.89, 2.309, 18.946], [7.562, 5.964, 20.034], [2.076, 7.44, 22.684], [2.265, 3.602, 18.647], [7.326, 8.56, 22.973], [0.139, 1.875, 17.825], [5.857, 1.8, 12.376], [7.825, 0.388, 13.294], [0.138, 8.385, 14.835], [3.156, 0.504, 14.214], [0.847, 3.184, 11.815], [5.918, 7.254, 15.053], [5.144, 5.116, 15.837], [6.549, 10.425, 16.733], [2.475, 5.265, 16.398], [8.369, 6.269, 12.173], [9.852, 9.521, 12.148], [0.348, 8.228, 9.785], [2.208, 8.909, 18.602], [2.599, 8.671, 13.316]]}, "structure_after_r2SCAN": {"cell_angstrom": [10.5, 10.5, 30.0], "elements": "O Si O O O O O O O O O O O Si Si Si O O Si Si O O O O Si Si O Si Si O Si O Si O O O O Si O Si Si O O O Si O O O O O Si O O O O O O O Si O Si O Si O O Si Si Si Si O O O Hf O O Hf Hf O O O O O O O O O O O O Hf O O O Hf O Hf O O O O O O Hf O Hf O O Hf Hf Hf O O Hf O O O Hf Hf O O O O Hf O Hf Hf O Hf O Hf O Hf O O Hf Hf O O O Hf O O O Hf Ba O O Ba Ba O Ba O Ba Ba Ag O Ag O O", "tags": "011001110001000011001101111100011001001110000010100101100001111000110011111211222221112122211112112122211122112122221122112121221122211222111212111111111111111", "positions_angstrom": [[9.02, 7.674, 6.38], [0.572, 0.224, 11.717], [1.355, 0.808, 12.935], [6.569, 7.898, 8.99], [5.704, 0.952, 8.031], [2.416, 10.289, 16.156], [10.157, 1.341, 10.865], [2.524, 1.865, 9.818], [7.184, 9.766, 6.442], [5.627, 4.313, 5.814], [6.888, 3.154, 7.698], [8.643, 2.855, 12.34], [9.786, 10.264, 6.339], [10.114, 6.482, 6.718], [3.222, 9.884, 6.66], [6.782, 3.162, 6.07], [1.888, 6.108, 13.994], [4.197, 6.679, 12.773], [4.653, 4.762, 7.079], [9.652, 3.538, 6.354], [8.004, 8.291, 13.297], [1.931, 6.718, 11.323], [3.261, 10.345, 8.212], [5.696, 2.789, 10.065], [8.355, 9.531, 12.352], [2.478, 5.996, 9.99], [1.655, 10.048, 10.563], [2.533, 7.035, 12.898], [9.175, 4.836, 8.976], [6.327, 1.685, 5.58], [5.993, 0.391, 6.507], [7.557, 9.634, 10.91], [3.75, 10.093, 17.046], [0.166, 2.249, 6.213], [3.303, 5.57, 6.655], [4.035, 5.688, 10.32], [5.41, 5.811, 8.045], [2.508, 6.942, 7.072], [6.917, 1.297, 18.596], [5.2, 3.017, 11.584], [7.914, 8.549, 9.723], [2.224, 7.022, 8.664], [3.272, 8.268, 6.579], [9.987, 6.098, 8.31], [8.67, 9.215, 6.87], [1.891, 0.118, 6.038], [8.865, 7.472, 10.404], [4.352, 3.371, 7.916], [3.579, 3.043, 11.717], [10.084, 5.055, 5.907], [0.534, 0.724, 6.742], [9.603, 4.146, 10.371], [1.067, 7.062, 6.36], [5.305, 2.527, 16.64], [3.864, 0.859, 18.099], [8.748, 9.251, 8.492], [8.274, 3.358, 5.498], [9.363, 3.619, 7.937], [5.638, 2.512, 8.504], [5.587, 4.454, 12.2], [7.498, 1.96, 13.118], [6.214, 6.484, 10.898], [9.94, 2.881, 11.347], [4.597, 10.316, 5.94], [0.81, 0.624, 8.371], [6.348, 6.304, 9.245], [2.242, 3.151, 10.771], [4.961, 5.85, 11.654], [2.168, 0.381, 9.261], [7.698, 5.417, 9.24], [7.214, 2.564, 14.532], [1.995, 4.454, 9.776], [1.83, 7.677, 18.669], [1.514, 6.105, 19.798], [9.877, 0.775, 18.235], [3.452, 0.867, 23.774], [3.37, 10.389, 20.115], [10.334, 3.655, 18.556], [5.201, 7.266, 24.206], [5.201, 10.073, 24.147], [8.7, 10.075, 24.154], [8.703, 2.016, 24.205], [5.201, 4.824, 24.152], [8.71, 1.002, 20.417], [8.598, 3.729, 20.533], [5.293, 6.234, 20.477], [10.441, 4.87, 22.198], [4.998, 9.691, 16.108], [10.45, 7.592, 22.391], [10.45, 0.87, 23.777], [6.95, 10.118, 22.193], [1.599, 7.041, 16.859], [3.677, 6.466, 18.547], [6.926, 10.448, 20.137], [1.904, 8.88, 20.51], [3.452, 6.118, 23.779], [8.681, 8.15, 16.643], [5.215, 3.726, 20.466], [10.44, 10.119, 22.193], [10.511, 8.628, 18.691], [8.699, 4.826, 24.16], [6.95, 4.87, 22.198], [6.952, 0.869, 23.778], [6.825, 6.58, 18.438], [7.006, 5.126, 20.015], [5.14, 8.997, 20.56], [5.201, 2.014, 24.204], [1.702, 3.455, 22.679], [6.81, 3.634, 16.263], [3.416, 4.943, 20.04], [3.449, 4.866, 22.196], [8.512, 2.652, 16.793], [5.203, 8.704, 22.676], [3.452, 2.339, 22.387], [6.951, 7.591, 22.393], [3.449, 10.115, 22.191], [5.25, 7.633, 19.093], [10.496, 4.811, 20.116], [1.699, 10.074, 24.144], [1.702, 7.266, 24.204], [6.838, 3.865, 18.426], [1.646, 0.84, 19.84], [1.702, 8.703, 22.675], [5.078, 1.038, 20.32], [8.701, 3.46, 22.682], [10.374, 10.285, 19.978], [8.703, 7.268, 24.207], [5.202, 3.455, 22.678], [1.763, 3.767, 20.614], [8.715, 2.415, 18.807], [1.703, 2.015, 24.204], [10.45, 6.12, 23.782], [6.954, 2.342, 22.393], [6.824, 9.108, 18.558], [8.536, 7.861, 18.616], [6.952, 6.119, 23.782], [10.451, 2.343, 22.39], [1.7, 4.824, 24.15], [8.602, 8.957, 20.45], [5.159, 2.453, 18.763], [8.939, 6.145, 19.698], [3.451, 7.589, 22.389], [3.52, 3.713, 18.451], [8.701, 8.708, 22.679], [1.5, 2.055, 17.556], [5.989, 1.871, 12.393], [7.97, 0.402, 13.201], [0.472, 8.373, 15.204], [3.579, 0.17, 13.791], [0.976, 3.261, 11.782], [6.593, 7.576, 15.381], [5.949, 5.288, 15.642], [7.613, 10.777, 16.362], [3.313, 5.285, 16.151], [8.391, 6.272, 12.231], [9.986, 9.572, 12.117], [0.378, 8.158, 9.969], [3.538, 8.994, 18.32], [2.427, 8.586, 13.193]]}, "run_times": ["melt and quench of 2 cells with the learned potential PET-MAD, 64 runs (159 atoms): 2,078 to 5,082 s each on 4 vCPUs (AMD EPYC, Intel Xeon).", "r²SCAN relaxation, 126 runs (159 atoms): 127 to 819 s each on 16 vCPUs (AMD EPYC, Intel Xeon).", "HSE06 single point, 4 runs (159 atoms): 568 to 1,014 s each on 16 vCPUs (AMD EPYC, Intel Xeon)."]}